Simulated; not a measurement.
{"material": "amorphous SiO₂/largely crystalline HfO₂ with an oxide layer of 75% Ta and 25% Pm", "family": "dipole layers between amorphous silica and largely crystalline hafnia", "design": {"dopant": "Pm", "codopant": "Ta", "share": 75}, "added_cations_1e14_per_cm2": {"Pm": 1.81, "Ta": 5.44}, "method": "Learned potentials made this structure. NEP89 quenched the two films, and PET-MAD relaxed them, and then, with every mass set to 25 u, melted the middle of the stack at 5000 K, held it at 3200 K for 4.5 ps, cooled it to 1400 K in 9 ps and then to 100 K, and relaxed it. r²SCAN in our DFT code at 500 eV (PAW, Γ point, dipole correction) then relaxed it for up to 12 steps, towards 0.12 eV/Å. Atoms tagged 0 stayed where the potentials put them, and those tagged 2 moved as one body. The undoped stacks' and crystalline oxides' values were calculated beforehand in our DFT code, with the same PAW files. A threshold shift is the vacuum step of a blank, which is the same stack with a layer of HfO₂, less this stack's. The learned potential is poor for open 4f shells, so it melted La in place of Pm, and only the DFT relaxation tells the two apart. There Pm is trivalent, with its 4f electrons held in the core, so their levels are left out of the gap.", "check_against_measurements": "This method missed its check: for six elements, differences between mean shifts were 0.32 V off, where 0.25 was allowed and predicting no change gives 0.44. That supports a large change's direction, and not its size. The other quantities are unchecked. No measured shift was compared for Pm.", "limits": "There is no silicon channel, gate metal or fixed charge, and the layer was put at the interface by hand. The potentials have no explicit long-range electrostatics. PET-MAD's energies favour large dipoles more than r²SCAN's do, so it probably exaggerates differences between layers. The slab's free faces can set its gap. The melt's height is fixed by an assumed volume for each oxide, which the added thickness mostly repeats.", "note": "This is one small glass. Its step scatters from glass to glass by 0.6 to 1.2 V, depending on the layer, so only the mean of many is a prediction. A state's shares are as our DFT code divides it among the atoms, and another division would give other shares.", "caution": "Some of these results are doubtful; see the notes after them.", "zero_of_the_shifts": "The blank only adds HfO₂ to HfO₂, which should shift nothing, yet its vacuum step lies 0.26 ± 0.05 V from that of the stack with no layer, for an unknown cause. So the zero of these shifts is unsure by about that much, and those from the blank were mostly more negative than the measured ones. This layer's mean shift is negative from the blank and positive from the stack with no layer, so the calculation doesn't show which way it moves a threshold.", "threshold_shift_of_all_cells_V": {"mean": -0.23, "standard_error": 0.068, "cells": 128, "mean_from_the_stack_with_no_layer": 0.035}, "r2SCAN": {"vacuum_step_hafnia_less_silica_eV": -1.682, "slab_gap_eV": 3.374, "highest_filled_state_shares": {"O": 0.93, "Si": 0.07, "Hf": 0.0, "Pm": 0.0, "Ta": 0.0}, "lowest_empty_state_shares": {"O": 0.34, "Si": 0.02, "Hf": 0.01, "Pm": 0.01, "Ta": 0.62}, "threshold_shift_V": -0.245, "largest_force_left_eV_per_angstrom": 0.679, "dopants": {"Pm": {"effective_coordination_number": 5.56, "oxygen_bond_angstrom": 2.359, "share_of_its_oxygens_on_Si": 0.42, "share_of_its_oxygens_on_Hf": 0.33}, "Ta": {"effective_coordination_number": 5.34, "oxygen_bond_angstrom": 1.979, "share_of_its_oxygens_on_Si": 0.21, "share_of_its_oxygens_on_Hf": 0.57}}, "Si_O_Si_bridges": 43, "oxygens_on_one_Si": 9, "O_O_bonds": 0}, "structure_from_the_learned_potentials": {"cell_angstrom": [10.5, 10.5, 29.0], "elements": "O O O O Si O O Si Si Si O O Si O O O O Si Si O O O O O Si Si O Si O O O O O Si Si Si O Si Si Si Si O O O O O O Si O O O O O O O O O O Si Si Si O O Si O O Si O O O Si O O O O O Hf O O Hf O O O O Hf O O O O O O O Hf O Hf O Hf O O Hf O O Hf Hf Hf Hf O Hf Hf O O Hf O O Hf O O O O O O Hf Hf O Hf O O O O O Hf Hf Hf O O Hf O Hf O O Hf O O O O Pm O O O Ta O O O O Ta O Ta O O O Ta O Pm Ta O O O O Ta O", "tags": "10110100000110001001000101100101011111111000110110010101111011101001000121111222212212211111221112221112111221121212212121112112121222221221122211111111111111111111111111", "positions_angstrom": [[1.637, 5.756, 10.638], [8.428, 9.501, 7.152], [1.153, 2.262, 9.364], [7.499, 7.616, 15.744], [6.46, 1.243, 5.676], [7.71, 5.797, 10.767], [7.334, 5.438, 5.393], [0.918, 10.482, 6.19], [5.293, 10.36, 7.92], [8.407, 6.592, 5.851], [3.147, 2.494, 5.759], [9.837, 5.198, 12.416], [7.384, 7.436, 10.826], [2.041, 4.934, 5.729], [6.105, 4.55, 7.642], [6.341, 0.931, 7.268], [5.221, 0.063, 9.509], [0.314, 2.493, 8.003], [7.405, 8.448, 7.848], [10.238, 10.122, 13.061], [0.814, 1.424, 6.912], [8.409, 8.034, 5.021], [5.873, 8.886, 7.459], [4.661, 5.28, 9.824], [0.693, 5.272, 6.597], [4.814, 1.449, 10.243], [5.44, 1.361, 11.734], [3.574, 0.929, 5.804], [9.287, 2.164, 8.396], [5.251, 2.721, 9.354], [3.861, 0.274, 7.28], [1.554, 0.098, 11.321], [2.281, 0.068, 5.292], [2.063, 8.359, 7.884], [1.987, 6.579, 12.028], [9.486, 0.997, 12.587], [4.981, 4.996, 12.386], [0.924, 6.548, 9.426], [9.007, 2.36, 9.99], [9.238, 5.312, 10.89], [1.276, 9.63, 12.597], [7.872, 6.982, 7.343], [10.147, 10.115, 5.241], [5.003, 0.852, 5.006], [8.222, 7.973, 12.087], [1.577, 8.035, 9.403], [0.218, 3.897, 7.262], [6.922, 1.886, 12.026], [3.27, 1.619, 10.431], [9.927, 5.966, 5.826], [1.153, 6.205, 7.824], [5.798, 7.342, 11.097], [7.592, 0.254, 5.015], [1.102, 7.978, 12.305], [3.555, 4.084, 7.77], [7.508, 2.225, 10.538], [3.503, 6.982, 11.772], [9.519, 3.86, 10.267], [1.726, 1.635, 10.757], [6.264, 4.364, 6.011], [4.772, 6.114, 11.222], [3.349, 7.962, 7.197], [9.891, 6.419, 9.855], [4.898, 4.13, 8.683], [9.83, 1.32, 10.988], [6.743, 2.852, 5.561], [3.355, 4.049, 6.144], [1.555, 2.813, 11.917], [0.94, 9.397, 7.394], [4.732, 4.597, 5.455], [8.635, 9.6, 5.543], [7.584, 8.339, 9.473], [4.514, 9.645, 22.179], [8.384, 7.893, 20.348], [8.416, 6.441, 18.13], [5.744, 9.74, 18.406], [9.685, 4.519, 18.594], [7.283, 0.899, 23.938], [1.985, 9.644, 21.973], [0.743, 2.646, 23.561], [7.282, 7.902, 23.95], [0.599, 3.114, 18.052], [7.282, 4.394, 23.945], [4.839, 4.4, 23.987], [4.476, 0.934, 18.698], [4.839, 7.894, 23.99], [4.518, 2.648, 22.174], [5.856, 7.799, 19.997], [8.34, 0.744, 20.412], [8.455, 4.446, 20.22], [8.696, 2.183, 18.459], [0.362, 6.128, 18.258], [5.988, 2.646, 23.567], [9.761, 9.645, 22.182], [4.426, 4.54, 18.554], [3.215, 6.235, 18.423], [7.173, 2.483, 19.879], [4.841, 0.898, 23.99], [7.234, 6.154, 21.99], [5.986, 9.645, 23.571], [0.657, 4.473, 20.172], [3.136, 0.928, 20.321], [7.498, 2.181, 16.642], [0.737, 6.146, 23.563], [1.802, 2.808, 19.868], [1.683, 9.799, 19.848], [0.667, 1.11, 19.69], [3.4, 7.896, 22.458], [5.982, 6.147, 23.571], [3.198, 4.464, 20.267], [0.591, 8.056, 19.671], [8.647, 7.898, 22.472], [8.193, 9.142, 18.026], [7.232, 9.647, 21.986], [7.083, 6.177, 19.772], [4.517, 6.148, 22.171], [10.095, 4.4, 23.992], [6.643, 3.601, 15.517], [2.036, 7.899, 23.937], [5.809, 6.105, 17.98], [9.763, 6.15, 22.178], [1.739, 6.239, 19.852], [7.214, 9.602, 19.917], [5.972, 4.341, 19.871], [3.403, 4.397, 22.455], [2.247, 9.781, 13.843], [1.522, 1.31, 16.548], [1.989, 2.648, 21.973], [5.846, 0.949, 20.189], [2.036, 4.393, 23.93], [4.404, 7.905, 18.603], [3.404, 0.896, 22.456], [8.65, 4.398, 22.47], [10.096, 0.898, 23.99], [9.765, 2.65, 22.178], [0.741, 9.644, 23.562], [3.08, 7.946, 20.314], [8.653, 0.897, 22.467], [2.036, 0.894, 23.926], [8.178, 4.202, 17.226], [6.555, 9.176, 16.59], [1.986, 6.152, 21.977], [10.094, 7.894, 23.994], [7.238, 2.652, 21.984], [1.73, 5.525, 13.223], [2.474, 9.623, 16.076], [9.89, 2.375, 13.351], [8.734, 5.5, 14.988], [4.093, 2.893, 14.384], [7.33, 5.636, 16.132], [0.365, 9.865, 17.993], [6.774, 0.447, 15.894], [4.622, 8.439, 16.574], [3.137, 9.686, 18.431], [5.498, 4.089, 13.977], [1.531, 3.357, 14.83], [3.044, 2.656, 16.032], [6.012, 2.341, 18.094], [7.89, 0.776, 12.71], [4.008, 1.068, 16.473], [9.831, 7.945, 18.054], [3.874, 4.207, 16.601], [9.285, 7.472, 13.962], [10.434, 1.274, 17.668], [10.397, 7.968, 16.319], [6.845, 3.181, 12.968], [3.274, 2.664, 18.403], [9.316, 1.324, 16.197], [0.71, 3.806, 13.235], [5.841, 5.75, 14.851]]}, "structure_after_r2SCAN": {"cell_angstrom": [10.5, 10.5, 29.0], "elements": "O O O O Si O O Si Si Si O O Si O O O O Si Si O O O O O Si Si O Si O O O O O Si Si Si O Si Si Si Si O O O O O O Si O O O O O O O O O O Si Si Si O O Si O O Si O O O Si O O O O O Hf O O Hf O O O O Hf O O O O O O O Hf O Hf O Hf O O Hf O O Hf Hf Hf Hf O Hf Hf O O Hf O O Hf O O O O O O Hf Hf O Hf O O O O O Hf Hf Hf O O Hf O Hf O O Hf O O O O Pm O O O Ta O O O O Ta O Ta O O O Ta O Pm Ta O O O O Ta O", "tags": "10110100000110001001000101100101011111111000110110010101111011101001000121111222212212211111221112221112111221121212212121112112121222221221122211111111111111111111111111", "positions_angstrom": [[1.519, 5.818, 10.606], [8.428, 9.501, 7.152], [1.19, 2.445, 9.344], [8.074, 7.536, 15.215], [6.46, 1.243, 5.676], [7.551, 5.93, 10.704], [7.334, 5.438, 5.393], [0.918, 10.482, 6.19], [5.293, 10.36, 7.92], [8.407, 6.592, 5.851], [3.147, 2.494, 5.759], [9.744, 5.347, 12.195], [7.319, 7.568, 10.844], [2.041, 4.934, 5.729], [6.105, 4.55, 7.642], [6.341, 0.931, 7.268], [5.024, 0.07, 9.492], [0.314, 2.493, 8.003], [7.405, 8.448, 7.848], [10.353, 10.339, 13.0], [0.814, 1.424, 6.912], [8.409, 8.034, 5.021], [5.873, 8.886, 7.459], [4.688, 5.297, 9.832], [0.693, 5.272, 6.597], [4.739, 1.463, 10.27], [5.441, 1.175, 11.709], [3.574, 0.929, 5.804], [9.287, 2.164, 8.396], [5.237, 2.716, 9.358], [3.861, 0.274, 7.28], [1.506, 0.286, 11.086], [2.281, 0.068, 5.292], [2.066, 8.446, 8.018], [1.903, 6.737, 11.912], [9.504, 1.191, 12.637], [4.829, 5.182, 12.447], [0.807, 6.567, 9.372], [8.903, 2.339, 9.948], [9.044, 5.371, 10.735], [1.301, 9.818, 12.361], [7.872, 6.982, 7.343], [10.147, 10.115, 5.241], [5.003, 0.852, 5.006], [8.248, 8.058, 12.046], [1.381, 8.084, 9.437], [0.218, 3.897, 7.262], [6.88, 1.821, 11.894], [3.273, 1.947, 10.674], [9.927, 5.966, 5.826], [1.153, 6.205, 7.824], [5.726, 7.485, 11.113], [7.592, 0.254, 5.015], [1.037, 8.172, 12.097], [3.555, 4.084, 7.77], [7.442, 1.872, 10.364], [3.417, 7.086, 11.638], [9.142, 3.895, 10.173], [1.692, 1.897, 10.782], [6.264, 4.364, 6.011], [4.732, 6.219, 11.184], [3.411, 8.003, 7.506], [9.755, 6.38, 9.657], [4.898, 4.13, 8.683], [9.841, 1.547, 11.055], [6.743, 2.852, 5.561], [3.355, 4.049, 6.144], [1.359, 3.084, 11.922], [0.94, 9.397, 7.394], [4.732, 4.597, 5.455], [8.635, 9.6, 5.543], [7.56, 8.419, 9.467], [5.017, 9.62, 21.539], [8.905, 7.867, 19.708], [8.948, 6.385, 17.533], [6.186, 9.687, 17.799], [10.192, 4.49, 17.998], [7.786, 0.874, 23.298], [2.488, 9.619, 21.332], [1.246, 2.621, 22.921], [7.786, 7.876, 23.31], [1.037, 3.045, 17.442], [7.786, 4.369, 23.304], [5.343, 4.375, 23.347], [4.956, 0.889, 18.049], [5.342, 7.869, 23.35], [5.022, 2.623, 21.534], [6.362, 7.759, 19.375], [8.836, 0.708, 19.784], [8.967, 4.421, 19.628], [9.155, 2.096, 17.857], [0.886, 6.09, 17.633], [6.491, 2.621, 22.927], [10.264, 9.62, 21.541], [4.995, 4.477, 17.881], [3.749, 6.157, 17.766], [7.65, 2.482, 19.248], [5.344, 0.873, 23.35], [7.737, 6.129, 21.349], [6.49, 9.62, 22.93], [1.15, 4.44, 19.546], [3.642, 0.94, 19.653], [7.952, 2.131, 16.057], [1.241, 6.121, 22.923], [2.294, 2.785, 19.228], [2.144, 9.764, 19.242], [1.17, 1.094, 19.114], [3.903, 7.871, 21.818], [6.486, 6.122, 22.93], [3.715, 4.404, 19.61], [1.12, 7.976, 19.101], [9.15, 7.873, 21.832], [8.632, 9.077, 17.424], [7.736, 9.622, 21.345], [7.602, 6.149, 19.164], [5.02, 6.123, 21.53], [10.598, 4.375, 23.352], [7.217, 3.586, 14.916], [2.539, 7.874, 23.296], [6.356, 6.07, 17.368], [10.266, 6.124, 21.537], [2.276, 6.183, 19.207], [7.698, 9.589, 19.279], [6.459, 4.329, 19.275], [3.906, 4.372, 21.815], [2.45, 9.892, 13.429], [1.936, 1.168, 15.981], [2.493, 2.624, 21.332], [6.353, 0.924, 19.527], [2.539, 4.368, 23.29], [4.898, 7.86, 18.002], [3.908, 0.871, 21.816], [9.154, 4.373, 21.83], [10.599, 0.872, 23.35], [10.269, 2.625, 21.538], [1.244, 9.619, 22.922], [3.601, 7.878, 19.683], [9.156, 0.872, 21.827], [2.539, 0.869, 23.286], [8.46, 4.124, 16.897], [7.042, 9.102, 15.989], [2.49, 6.128, 21.337], [10.597, 7.869, 23.354], [7.741, 2.627, 21.343], [1.47, 5.89, 13.228], [3.1, 9.602, 15.493], [9.816, 2.584, 13.446], [9.51, 5.317, 14.741], [4.258, 2.68, 13.859], [7.89, 5.562, 15.662], [0.736, 9.805, 17.554], [7.129, 0.422, 15.423], [5.102, 8.4, 15.956], [3.576, 9.615, 17.825], [5.616, 4.144, 13.825], [1.786, 3.518, 14.664], [3.398, 2.582, 15.521], [6.407, 2.378, 17.487], [7.917, 0.928, 12.764], [4.408, 0.969, 15.914], [10.335, 7.91, 17.492], [4.607, 4.125, 15.809], [9.725, 7.372, 13.584], [10.862, 1.182, 17.107], [10.89, 7.992, 15.766], [6.706, 3.302, 12.474], [3.712, 2.704, 17.665], [9.712, 1.128, 15.664], [0.568, 4.046, 13.313], [6.376, 5.795, 14.502]]}, "notes_on_the_results": {"known_limit": "Where our DFT code holds a lanthanide's 4f shell in the core, it uses pslibrary's PAW files with an added f projector. That projector was set by agreement with VASP, so a repeat in VASP isn't wholly independent. "}, "run_times": ["melt and quench of 2 cells with the learned potential PET-MAD, 64 runs (170 atoms): 2,063 to 6,745 s each on 4 vCPUs (AMD EPYC, Intel Xeon).", "r²SCAN relaxation in our DFT code, 128 runs (170 atoms): 132 to 729 s each on 16 vCPUs (AMD EPYC, Intel Xeon).", "HSE06 single point in our DFT code, 4 runs (170 atoms): 686 to 1,830 s each on 16 vCPUs (AMD EPYC, Intel Xeon)."]}